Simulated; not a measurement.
{"formula": "V3Ge5", "space_group": "Pnna", "property": "relaxed structure and formation energy", "method": {"name": "r²SCAN", "program": "dft", "known_error": "On magnetic metals in our tests, it missed measured formation enthalpies by 0.08 eV per atom and volumes by 2% on average. Its competing phases and elements may have used any of our builds. Put on one zero, their energies agreed within 0.13 meV per atom in nine of ten, but about one magnetic run in fifty ended in another state."}, "notes": ["A learned potential took the relaxation's first steps, and DFT finished it. No distortion of lower symmetry was looked for, except any that an order of spins or orbitals brings, so the crystal may be unstable against one.", "The hull is built from a list of measured and predicted phases of these elements, in the same method. Most of those were relaxed by a learned potential and then loosely by DFT, which in a few left the potential's cell as it was.", "In our tests the cohesive energies of 22 transition metals missed by 0.4 eV per atom on average, and a compound carries its elements' errors in proportion.", "The states at the Fermi level are averaged over about 0.1 eV.", "A label such as V1 counts that element's sites, in the structure's order.", "The formation energy is relative to bcc V and diamond Ge."], "caution": "Some of these results are doubtful; see the notes after them.", "values": {"formation_energy_eV_per_atom": -0.125, "energy_above_hull_meV_per_atom": 128, "cohesive_energy_eV_per_atom": 4.3, "band_gap_eV": 0.0, "states_at_fermi_level_per_eV_per_atom": 0.41, "unenhanced_sommerfeld_coefficient_mJ_per_K2_per_mol_of_atoms": 0.96, "density_g_per_cm3": 6.88, "volume_Å3_per_atom": 15.57, "magnetic_order": "ferrimagnetic", "kind_of_order_is_decided_in_this_method": false, "net_moment_μB_per_formula_unit": 0.42, "dimensions_of_bonding": 3, "is_polar": false, "nearest_neighbours_Å": {"V–Ge": 2.45}, "neighbours": {"V1": "8 Ge (6 at 2.45 to 2.71 and 2 at 3.10 Å) and 4 V (2 at 3.15 and 2 at 3.16 Å)", "V2": "8 Ge at 2.47 to 2.84 Å and 4 V (2 at 3.15 and 2 at 3.20 Å)", "V3": "8 Ge at 2.50 to 2.68 Å and 4 V (2 at 3.19 and 2 at 3.20 Å)", "Ge1": "4 V (2 at 2.56 and 2 at 2.57 Å) and 2 Ge at 2.92 Å", "Ge2": "5 V (4 at 2.50 to 2.68 and 1 at 3.10 Å) and 7 Ge at 2.76 to 3.16 Å", "Ge3": "5 V at 2.45 to 2.84 Å and 3 Ge (1 at 2.76, 1 at 2.78 and 1 at 2.89 Å)"}, "lowest_mixture_of_other_formulas": [{"formula": "V5Ge3", "space_group": "I4/mcm", "share_of_atoms": 0.6, "formation_energy_eV_per_atom": -0.422, "structure_is_from": "the Materials Project"}, {"formula": "Ge", "share_of_atoms": 0.4}], "energy_above_that_mixture_meV_per_atom": 128}, "structure": {"cell": {"a": 5.891, "b": 5.856, "c": 14.446}, "sites": [["V", "4c", 0.25, 0, 0.0395], ["V", "4c", 0.25, 0, 0.3804], ["V", "4c", 0.25, 0, 0.7061], ["Ge", "4d", 0.0893, 0.25, 0.25], ["Ge", "8e", 0.0436, 0.1571, 0.8528], ["Ge", "8e", 0.0862, 0.6838, 0.9504]], "relaxed_in": "r²SCAN", "before_relaxation": {"source": "a guess, made by putting other elements into another crystal's structure, and relaxing or resizing it with learned potentials", "space_group": "P-4n2", "cell": {"a": 5.849, "c": 14.469}, "sites": [["V", "2a", 0, 0, 0], ["V", "2c", 0, 0.5, 0.25], ["V", "4e", 0, 0, 0.3277], ["V", "4h", 0, 0.5, 0.5878], ["Ge", "4f", 0.3321, 0.1679, 0.25], ["Ge", "8i", 0.1573, 0.2686, 0.4496], ["Ge", "8i", 0.1582, 0.8077, 0.1521]]}}, "notes_on_the_results": {"notes": ["The crystal's relaxation began in space group P-4n2 with 32 atoms in the primitive cell, and didn't keep that symmetry.", "No other structure of this formula was found to lie lower.", "The magnetic order is undecided, since the lowest states are too close to rank with confidence. Only some starts reach its moments, and DFT often gives such a metal moments that the real one lacks, so this one's may not be real."]}, "run_times": {"relaxation_and_ground_state": ["The learned potential PET-OMat, first guess at the structure, which DFT may not use (32 atoms): 10 s on 4 vCPUs (AMD EPYC).", "r²SCAN single point (32 atoms, 18 k-points, spin-polarised): 16 min on 4 vCPUs (Intel Xeon).", "r²SCAN single point, 5 runs (32 atoms, spin-polarised): from 6.0 min (72 k-points, light settings) to 17 min (16 k-points) on 16 vCPUs, summing to 57 min.", "r²SCAN single point, 4 runs (32 atoms, 72 k-points, spin-polarised, light settings): 8.5 to 22 min each on 32 vCPUs (Intel Xeon), summing to 57 min.", "r²SCAN relaxation, 8 runs (32 atoms): from 46 s (100 k-points, 6 steps) to 7.2 min (100 k-points, spin-polarised, 6 steps) on 16 vCPUs (Intel Xeon), summing to 33 min.", "r²SCAN single point (32 atoms, 72 k-points, light settings): 45 s on 4 vCPUs (Intel Xeon).", "r²SCAN single point, 78 runs: from 22 s (32 atoms, 108 k-points, light settings) to 7.7 min (64 atoms, 54 k-points, spin-polarised, light settings) on 16 vCPUs, summing to 3.1 h.", "r²SCAN single point, with its SCF unconverged, 2 runs (32 atoms, 72 k-points, spin-polarised, light settings): 16 to 18 min each on 16 vCPUs (Intel Xeon).", "r²SCAN single point with band energies (32 atoms, 196 k-points, bands at 120 k-points, spin-polarised): 5.3 min on 16 vCPUs (Intel Xeon).", "Together these used 116 vCPU-hours."]}}